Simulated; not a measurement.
{"formula": "Mg5Rh4Zn", "space_group": "P4/mmm", "property": "relaxed structure and formation energy", "method": {"name": "r²SCAN", "program": "dft", "known_error": "On alloys and other crystals with few anions or none in our tests, it missed measured formation enthalpies by 0.05 eV per atom and volumes by 1.5% on average. Its competing phases and elements may have used any of our builds. Put on one zero, their energies agreed within 0.13 meV per atom in nine of ten, but about one magnetic run in fifty ended in another state."}, "notes": ["A learned potential took the relaxation's first steps, and DFT finished it. No distortion of lower symmetry was looked for, except any that an order of spins or orbitals brings, so the crystal may be unstable against one.", "The hull is built from a list of measured and predicted phases of these elements, in the same method. Most of those were relaxed by a learned potential and then loosely by DFT, which in a few left the potential's cell as it was.", "In our tests the cohesive energies of 22 transition metals missed by 0.4 eV per atom on average, and a compound carries its elements' errors in proportion.", "The states at the Fermi level are averaged over about 0.1 eV.", "A label such as Mg1 counts that element's sites, in the structure's order.", "The formation energy is relative to hcp Mg, fcc Rh and hcp Zn.", "Our list of phases has no other structure of this formula, so none was compared."], "structure": {"cell": {"a": 3.156, "c": 15.21}, "sites": [["Mg", "1a", 0, 0, 0], ["Mg", "2g", 0, 0, 0.1976], ["Mg", "2g", 0, 0, 0.3903], ["Rh", "2h", 0.5, 0.5, 0.0994], ["Rh", "2h", 0.5, 0.5, 0.3004], ["Zn", "1d", 0.5, 0.5, 0.5]], "relaxed_in": "r²SCAN", "before_relaxation": {"source": "a calculated one from the Alexandria database", "space_group": "P4/mmm", "cell": {"a": 3.194, "c": 15.276}, "sites": [["Mg", "1a", 0, 0, 0], ["Mg", "2g", 0, 0, 0.1975], ["Mg", "2g", 0, 0, 0.3904], ["Rh", "2h", 0.5, 0.5, 0.0996], ["Rh", "2h", 0.5, 0.5, 0.3012], ["Zn", "1d", 0.5, 0.5, 0.5]]}}, "values": {"formation_energy_eV_per_atom": -0.419, "energy_above_hull_meV_per_atom": 51, "cohesive_energy_eV_per_atom": 3.6, "band_gap_eV": 0.0, "states_at_fermi_level_per_eV_per_atom": 0.39, "unenhanced_sommerfeld_coefficient_mJ_per_K2_per_mol_of_atoms": 0.91, "density_g_per_cm3": 6.56, "volume_Å3_per_atom": 15.15, "magnetic_order": "none", "dimensions_of_bonding": 3, "is_polar": false, "nearest_neighbours_Å": {"Mg–Rh": 2.62, "Mg–Zn": 2.79}, "neighbours": {"Mg1": "8 Rh at 2.70 Å and 6 Mg (2 at 3.00 and 4 at 3.16 Å)", "Mg2": "8 Rh (4 at 2.68 and 4 at 2.73 Å) and 6 Mg (1 at 2.93, 1 at 3.00 and 4 at 3.16 Å)", "Mg3": "4 Rh at 2.62 Å, 4 Zn at 2.79 Å and 1 Mg at 2.93 Å", "Rh1": "8 Mg (4 at 2.68 and 4 at 2.70 Å) and 6 Rh (1 at 3.03, 1 at 3.06 and 4 at 3.16 Å)", "Rh2": "8 Mg (4 at 2.62 and 4 at 2.73 Å), 1 Zn at 3.04 Å and 1 Rh at 3.06 Å", "Zn": "8 Mg at 2.79 Å, 2 Rh at 3.04 Å and 4 Zn at 3.16 Å"}, "lowest_mixture_of_other_formulas": [{"formula": "Mg6Rh5Zn", "space_group": "Immm", "share_of_atoms": 0.9, "formation_energy_eV_per_atom": -0.474, "structure_is_from": "Alexandria"}, {"formula": "Mg2RhZn", "space_group": "Cmcm", "share_of_atoms": 0.1, "formation_energy_eV_per_atom": -0.423, "structure_is_from": "OQMD"}], "energy_above_that_mixture_meV_per_atom": 51}, "notes_on_the_results": {"notes": ["No lower state came from starting with parallel spins."]}, "run_times": {"relaxation_and_ground_state": ["The learned potential PET-MAD, first guess at the structure, which DFT may not use (10 atoms): 12 s on 4 vCPUs (AMD EPYC).", "r²SCAN single point, 5 runs (10 atoms): from 10 s (256 k-points, light settings) to 17 s (576 k-points) on 4 vCPUs (AMD EPYC), summing to 68 s.", "r²SCAN relaxation, 2 runs (10 atoms): 10 s (288 k-points, 6 steps) and 11 s (576 k-points, 4 steps) on 16 vCPUs (AMD EPYC).", "r²SCAN single point with band energies (10 atoms, 324 k-points, bands at 162 k-points): 7 s on 16 vCPUs (AMD EPYC).", "Together these used 13 vCPU-minutes."]}}